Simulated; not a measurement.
{"formula": "Cd3Zn2TeSe4", "space_group": "Imm2", "property": "band gap under pressure", "method": {"name": "r²SCAN+rVV10, from cells of slightly less and more volume with the shape and atoms relaxed, at 0 K", "program": "dft", "known_error": "In our tests of r²SCAN on nine mostly stiff crystals without moments, the gap's dE/d ln V was on average 1.0 eV from the measured one and its dE/dP 7 meV per GPa, though a soft crystal's error per GPa can be many times that."}, "notes": ["The slopes leave out spin–orbit coupling, which can change them.", "The remaining notes are on the crystal's structure and ground state.", "Without spin–orbit coupling, a narrow gap in r²SCAN+rVV10 of a compound of Sb, Te, Hg or Tl can be too wide as well as too narrow."], "structure": {"cell": {"a": 4.215, "b": 21.477, "c": 5.929}, "sites": [["Cd", "2a", 0, 0, 0], ["Cd", "4d", 0, 0.3863, 0.0332], ["Zn", "4d", 0, 0.2042, 0.0311], ["Te", "2b", 0, 0.5, 0.804], ["Se", "4d", 0, 0.1101, 0.8001], ["Se", "4d", 0, 0.2904, 0.7558]], "relaxed_in": "r²SCAN+rVV10", "starting_structure": "a calculated one, made by putting other elements into a structure from the Materials Project or the Crystallography Open Database and relaxing it with the learned potential PET-OMat"}, "values": {"gap_slope_with_pressure_meV_per_GPa": 34.9, "gap_slope_with_log_volume_eV": -1.9, "least_direct_gap_slope_with_log_volume_eV": -1.92, "hydrostatic_bulk_modulus_GPa": 54.6}, "ground_state": {"method": "r²SCAN+rVV10", "program": "dft", "energy_above_hull_meV_per_atom": 29, "band_gap_eV": 0.82, "band_gap_with_spin_orbit_eV": 0.76, "magnetic_order": "none"}, "notes_on_the_results": {"notes": ["With 2% less and more volume (steps of 0.02 in ln V), and the shape and atoms relaxed, the pressure changes by +1.14 and −1.04 GPa, which is a bulk modulus of 54.6 GPa. Each 1% of volume changes a by 0.36%, b by 0.26% and c by 0.38%.", "The r²SCAN+rVV10 gap changes by +39 meV when squeezed and by −37 meV when stretched, so dE/d ln V is −1.90 eV and dE/dP is 34.9 meV per GPa.", "The least direct gap changes by +39 meV when squeezed and by −38 meV when stretched, so its dE/d ln V is −1.92 eV and its dE/dP is 35.2 meV per GPa."]}, "run_times": {"this_property": ["r²SCAN+rVV10 relaxation in a fixed cell, 8 runs (10 atoms, 200 k-points): from 10 s (1 step) to 28 s (4 steps) on 16 vCPUs (AMD EPYC), summing to 2.7 min.", "r²SCAN+rVV10 single point with band energies (10 atoms, 96 k-points, bands at 39 k-points): 9 s on 16 vCPUs (AMD EPYC).", "r²SCAN+rVV10 single point with band energies, 2 runs (10 atoms, 80 k-points, bands at 39 k-points): 24 s each on 4 vCPUs (AMD EPYC).", "Together these used 49 vCPU-minutes."]}}